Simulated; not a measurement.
{"formula": "Ca6Ir2In", "space_group": "Immm", "property": "Mössbauer parameters", "of": {"nucleus": "193Ir"}, "method": {"name": "r²SCAN", "program": "our DFT code", "known_error": "In our tests its isomer shifts missed 7 measured ones by 0.12 mm/s on average, of a range of 2.5, but none was in an alloy."}, "notes": ["The parameters are for atoms at rest. They are calculated with harder PAW data than usual. Velocities are for the γ ray of 73 keV. The splitting has the sign of eQVzz, for the ground level's tabulated quadrupole moment Q of +751 mb (Stone, IAEA, INDC(NDS)-0833, 2021). A site's number counts its element's sites in the structure's order.", "The isomer shift is against Ir metal, from the density at the nucleus by a straight line that is fitted to the measured shifts of 7 sites. So few sites make the known error itself unsure, and five of them are complex ions, which we calculated in salts of our own choice. We have compared this nucleus's splitting with measurement in only one oxide, where they agreed.", "Spin–orbit coupling is left out, which can move the gradients at and beside Ir and In. In our tests it moved some heavy elements' by next to nothing, and Bi's in Bi₂Se₃ by over half.", "In our repeats, our DFT code's and VASP's largest splittings of this nucleus differed by over a quarter in 8 of 34 crystals."], "caution": "The crystal's structure or ground state is in some doubt; see the notes after the results.", "values": {"sites": {"Ir1": {"isomer_shift_mm_per_s": 1.72}, "Ir2": {"isomer_shift_mm_per_s": 2.07}}, "mean_isomer_shift_mm_per_s": 1.9}, "structure": {"cell": {"a": 9.537, "b": 9.745, "c": 10.935}, "sites": [["Ca", "8l", 0, 0.1729, 0.1592], ["Ca", "8m", 0.296, 0, 0.2483], ["Ca", "8n", 0.317, 0.2908, 0], ["Ir", "4e", 0.205, 0, 0], ["Ir", "4i", 0, 0, 0.3816], ["In", "2b", 0, 0.5, 0.5], ["In", "2d", 0.5, 0, 0.5]], "relaxed_in": "r²SCAN", "starting_structure": "a calculated one from the Alexandria database"}, "ground_state": {"method": "r²SCAN", "program": "our DFT code", "energy_above_hull_meV_per_atom": 23, "magnetic_order": "none"}, "notes_on_the_results": {"notes": ["By Löwdin's projections, Ir1's d orbitals hold 8.35 electrons, and dxy + dx²−y² − (dxz + dyz)/2 − dz² is +0.15, with z along the axis of Vzz; Ir2's d orbitals hold 8.34 electrons, and dxy + dx²−y² − (dxz + dyz)/2 − dz² is +0.13, with z along the axis of Vzz. These counts move charge from anions to cations, so they compare only between sites with like neighbours, and to about 0.03 electron. A positive imbalance makes Vzz more positive, but uneven p orbitals, which aren't counted, often outweigh it.", "The remaining notes are on the crystal's structure and ground state.", "No moments are counted, by the atomic spheres and the net moment, but the run that gives the ground state's energy is spin-polarised, which the real crystal may not be. Its spin density's absolute value adds up to 0.15 μB per atom. Other results here may be for a state without spin.", "Relaxing the crystal in its magnetic order failed or led to another order, so its structure is not its own minimum."]}, "run_times": {"this_property": ["Our DFT code, r²SCAN single point with electric field gradients, 2 runs (36 atoms, 800 eV cutoff): 2.1 min (54 k-points) and 4.3 min (96 k-points) on 16 vCPUs (AMD EPYC).", "Our DFT code, r²SCAN single point, 2 runs (36 atoms, 96 k-points, spin-polarised): 4.0 to 5.7 min each on 16 vCPUs.", "Together these used 4.3 vCPU-hours."]}}